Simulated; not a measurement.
{"formula": "Y6AuBi2", "space_group": "P-62m", "property": "orbital make-up of the electronic states", "method": {"name": "r²SCAN+rVV10, with Löwdin's projections of the states", "program": "our DFT code", "known_error": "In our tests on 61 crystals, our DFT code and VASP agreed within 0.05 eV on a centre and 1 point on a share nine times in ten, but another choice of orbitals often changes a share by 10 to 60% of itself, and typically moves a centre by 0.1 eV, or by 0.3 for an early metal's d and 0.7 for a metal's p."}, "notes": ["Our DFT code projects the states on free atoms' orbitals, made orthogonal by Löwdin's method, and our own script averages over energy, so counts and shares are approximate.", "A shell's centre is the mean energy of the middle 80% of its filled states, over all its element's atoms, and its marks are the means around their 10% and 90% points. Its count includes its share of the bonds, so a formally empty shell has one too.", "Energies are from the Fermi level, and states are counted down to −12 eV, or −17 for Y 4d, Bi 6s and Bi 6p. A shell may have gaps between its marks, so its centre is a mean and needn't be a level. Weight in a distant band can pull a mark far out, and the centre too.", "Densities of states are of both spins, and are converged to about 5%, except beside narrow peaks and in dips. Those at the Fermi level are averaged over about 0.1 eV, so beside a steep edge they take in its tail.", "The rest of the states lies in shells that aren't named, such as most elements' outer s, or in no orbital, as between the atoms. Most metals' empty p shells aren't projected on, so their neighbours' counts and shares take in part of that weight.", "The d shell of Y is wide enough to take in part of the neighbours' states, so its weight in the filled states and at the Fermi level can be too high.", "These states are calculated without spin–orbit coupling, which would split Au 5d and Bi 6p.", "The remaining notes are on the crystal's structure and ground state.", "r²SCAN+rVV10 can give a metal moments that are too large, or that the real one lacks, and can choose the wrong order."], "structure": {"cell": {"a": 8.393, "c": 4.219}, "sites": [["Y", "3f", 0.4035, 0, 0], ["Y", "3g", 0.7564, 0, 0.5], ["Au", "1a", 0, 0, 0], ["Bi", "2d", "1/3", "2/3", 0.5]], "relaxed_in": "r²SCAN+rVV10", "starting_structure": "a calculated one from the Alexandria database"}, "values": {"filled_shells": {"Y 4d": {"electrons_per_atom": 2.1, "centre_eV": -1.84, "lower_mark_eV": -5.3, "upper_mark_eV": -0.3}, "Au 5d": {"electrons_per_atom": 9.4, "centre_eV": -5.22, "lower_mark_eV": -5.4, "upper_mark_eV": -5.0}, "Bi 6s": {"electrons_per_atom": 1.6, "centre_eV": -11.54, "lower_mark_eV": -11.8, "upper_mark_eV": -10.5}, "Bi 6p": {"electrons_per_atom": 3.8, "centre_eV": -3.19, "lower_mark_eV": -4.3, "upper_mark_eV": -1.6}}, "states_at_the_fermi_level_per_eV_per_atom": 0.57, "mean_states_per_eV_per_atom_in_ranges_from_the_fermi_level": {"−1.5 to 0 eV": 0.7, "−0.3 to 0 eV": 0.49, "0 to 0.3 eV": 0.88, "0 to 1.5 eV": 0.9}, "shares_at_the_fermi_level_percent": {"Y 4d": 84, "Bi 6p": 3, "Au 5d": 2, "Bi 6s": 1, "the rest": 11}, "states_at_the_fermi_level_per_eV_per_atom_of_its_element": {"Y 4d": 0.72, "Au 5d": 0.081, "Bi 6s": 0.013, "Bi 6p": 0.084}}, "ground_state": {"method": "r²SCAN+rVV10", "program": "our DFT code", "energy_above_hull_meV_per_atom": 0, "magnetic_order": "ferromagnetic"}, "notes_on_the_results": {"notes": ["Within 1.5 eV of the Fermi level the density of states, per eV and atom and averaged over about 0.1 eV, is highest (1.25) at +0.50 eV. Within 1.5 eV of the Fermi level it is lowest (0.45) at −0.25 eV."]}, "run_times": {"this_property": ["Our DFT code, r²SCAN+rVV10 single point with density of states (9 atoms, 225 k-points, 1,296-point k-mesh for the density of states, spin-polarised): 80 s on 16 vCPUs (AMD EPYC)."]}}